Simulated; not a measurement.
{"formula": "TiNi", "space_group": "Pm-3m", "property": "the elastic constants, and the bulk, shear and Young's moduli", "method": {"name": "small strains, starting from the crystal as relaxed in MS2", "program": "VASP 6.6.1", "run_in": "MS2", "as_run": ["VASP strained the relaxed crystal, in MS2."], "in_general": "The cell is strained slightly along each independent direction, its atoms are relaxed, and the elastic constants are read from the stresses, in the ground state's own method and magnetic order. The moduli are Hill's means for a dense polycrystal at 0 K. They say how a perfect crystal gives at first, and nothing of when it yields or breaks. Our DFT code, VASP or ABINIT gives the forces and stresses, and our own scripts fit the constants to them. Outside our DFT code they also relax the atoms, and they correct VASP's stress for its cutoff.", "caveats": ["In our tests on magnetic metals, MS2's runs in VASP on one structure settled in states up to 0.17 eV per atom apart."]}, "notes": ["VASP strained the relaxed crystal, in MS2."], "caution": "Some of these results are doubtful; see the notes after them.", "values": {"bulk_modulus_in_GPa": 167, "shear_modulus_in_GPa": 42, "Young's_modulus_in_GPa": 117}, "structure": {"cell": {"a": 2.987}, "sites": [["Ti", "1a", 0, 0, 0], ["Ni", "1b", 0.5, 0.5, 0.5]], "relaxed_in": "MS2", "starting_structure": "a calculated one from the Materials Project"}, "notes_on_the_results": {"notes": ["Elastic constants in GPa (atoms relaxed under strains of about 2%): C₁₁ = 193, C₁₂ = 154, C₄₄ = 69.9.", "A polycrystal, by Hill's mean: bulk modulus 167 GPa, shear modulus 42.3 GPa, Young's modulus 117 GPa, Poisson's ratio 0.38. The crystal is so anisotropic that the mean is only a rough guide, since Reuss's and Voigt's bounds put the shear modulus between 34.8 and 49.9 GPa."]}, "run_times": {"this_calculation": ["The learned potential PET-OMat, finite-difference Hessian to precondition DFT's relaxation, 4 runs (4 atoms): 1 s each on 4 vCPUs (AMD EPYC), summing to 4 s.", "VASP, MS2 relaxation in a fixed cell for the elastic constants, 3 runs (4 atoms, 18×18×18 k-mesh, spin-polarised, 1 step): 34 min to 2.1 h each on 32 vCPUs, summing to 4.1 h.", "VASP, MS2 relaxation in a fixed cell for the elastic constants (4 atoms, 18×18×18 k-mesh, spin-polarised, 1 step): 40 min on 16 vCPUs (AMD EPYC).", "Together these used 141 vCPU-hours."]}}